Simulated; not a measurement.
{"formula": "Mg2TaNi3Sb3", "space_group": "Cc", "property": "relaxed structure and formation energy", "method": {"name": "r²SCAN", "program": "dft", "known_error": "On compounds other than oxides and halides in our tests, it missed measured formation enthalpies by 0.06 eV per atom and volumes by 1.6% on average. Its competing phases and elements may have used any of our builds. Put on one zero, their energies agreed within 0.13 meV per atom in nine of ten, but about one magnetic run in fifty ended in another state."}, "notes": ["A learned potential took the relaxation's first steps, and DFT finished it. No distortion of lower symmetry was looked for, except any that an order of spins or orbitals brings, so the crystal may be unstable against one.", "The values with spin–orbit coupling rest on a further run, with no atom moved. All the others leave it out.", "The hull is built from a list of measured and predicted phases of these elements, in the same method. Most of those were relaxed by a learned potential and then loosely by DFT, which in a few left the potential's cell as it was.", "In our tests the cohesive energies of 22 transition metals missed by 0.4 eV per atom on average, and a compound carries its elements' errors in proportion.", "A label such as Mg1 counts that element's sites, in the structure's order.", "Our list of phases has no other structure of this formula, so none was compared."], "caution": "Some of these results are doubtful; see the notes after them.", "values": {"formation_energy_eV_per_atom": -0.466, "energy_above_hull_meV_per_atom": 0, "cohesive_energy_eV_per_atom": 4.13, "band_gap_eV": 0.49, "gap_is_direct": false, "least_direct_gap_eV": 0.56, "density_g_per_cm3": 7.9, "volume_Å3_per_atom": 18.01, "magnetic_order": "none", "formation_energy_with_spin_orbit_eV_per_atom": -0.462, "band_gap_with_spin_orbit_eV": 0.48, "least_direct_gap_with_spin_orbit_eV": 0.56, "dimensions_of_bonding": 3, "is_polar": true, "nearest_neighbours_Å": {"Ta–Ni": 2.47, "Ni–Sb": 2.56, "Mg–Ni": 2.63}, "neighbours": {"Mg1 and Mg2": "4 Ni at 2.63 to 2.70 Å and 6 Sb at 2.95 to 3.01 Å", "Ta": "4 Ni (2 at 2.47, 1 at 2.52 and 1 at 2.54 Å) and 6 Sb at 2.99 to 3.06 Å", "Ni1 and Ni2": "1 Ta at 2.47 Å, 4 Sb at 2.57 to 2.67 Å and 3 Mg at 2.63 to 2.65 Å", "Ni3": "2 Ta at 2.52 and 2.54 Å, 4 Sb at 2.56 to 2.66 Å and 2 Mg at 2.68 and 2.70 Å", "Sb1 and Sb3": "4 Ni at 2.56 to 2.67 Å, 4 Mg at 2.95 to 3.01 Å and 2 Ta at 3.02 to 3.06 Å", "Sb2": "4 Ni (3 at 2.57 and 1 at 2.64 Å), 4 Mg (1 at 2.99, 2 at 3.00 and 1 at 3.01 Å) and 2 Ta at 2.99 and 3.01 Å"}, "lowest_mixture_of_other_formulas": [{"formula": "Ta3Ni5Sb5", "space_group": "C2", "share_of_atoms": 0.38, "formation_energy_eV_per_atom": -0.317, "structure_is_from": "OQMD"}, {"formula": "MgNiSb", "space_group": "F-43m", "share_of_atoms": 0.351, "formation_energy_eV_per_atom": -0.439, "structure_is_from": "the Materials Project"}, {"formula": "Mg3Sb2", "space_group": "Ia-3", "share_of_atoms": 0.175, "formation_energy_eV_per_atom": -0.517, "structure_is_from": "the Materials Project"}, {"formula": "TaNi3", "space_group": "I4/mmm", "share_of_atoms": 0.094, "formation_energy_eV_per_atom": -0.341, "structure_is_from": "the Materials Project"}], "energy_above_that_mixture_meV_per_atom": -68}, "structure": {"cell": {"a": 7.358, "b": 12.73, "c": 7.341, "beta": 109.46}, "sites": [["Mg", "4a", 0, 0.0835, 0], ["Mg", "4a", 0.0051, 0.2508, 0.5004], ["Ta", "4a", 0.0059, 0.4171, 0.0037], ["Ni", "4a", 0.3619, 0.4162, 0.121], ["Ni", "4a", 0.385, 0.2411, 0.6212], ["Ni", "4a", 0.3891, 0.0757, 0.1377], ["Sb", "4a", 0.2471, 0.0838, 0.7544], ["Sb", "4a", 0.2551, 0.2476, 0.2505], ["Sb", "4a", 0.2581, 0.4132, 0.7491]], "relaxed_in": "r²SCAN", "before_relaxation": {"source": "a calculated one from the Open Quantum Materials Database", "space_group": "Cc", "cell": {"a": 7.408, "b": 12.808, "c": 7.378, "beta": 109.47}, "sites": [["Mg", "4a", 0, 0.0834, 0], ["Mg", "4a", 0.0066, 0.2497, 0.5001], ["Ta", "4a", 0.0065, 0.4172, 0.0035], ["Ni", "4a", 0.364, 0.4162, 0.1219], ["Ni", "4a", 0.3855, 0.2416, 0.622], ["Ni", "4a", 0.3887, 0.0765, 0.1362], ["Sb", "4a", 0.2479, 0.0835, 0.7549], ["Sb", "4a", 0.256, 0.2472, 0.2498], ["Sb", "4a", 0.2581, 0.4129, 0.7486]]}}, "notes_on_the_results": {"notes": ["With a gap as narrow as this crystal's, r²SCAN can put the wrong valley lowest, as it does in Ge.", "The formation energy is relative to hcp Mg, bcc Ta, ferromagnetic fcc Ni and rhombohedral Sb.", "The Mg₃Sb₂ in the mixture lies 21 meV per atom below its usual form, which is in space group P-3m1 (COD 1539534).", "The relaxed crystal is itself among the listed phases, one from OQMD.", "No moments survive from a start with parallel spins.", "The band gap is indirect, from Γ to a point near k = (0.69, 0, −0.32). The least direct gap lies at the zone-boundary point k = (0, 1, 0). Here k is in the reciprocal axes of the conventional cell.", "Without spin–orbit coupling, a narrow gap in r²SCAN of a compound of Sb, Te, Hg or Tl can be too wide as well as too narrow."]}, "run_times": {"relaxation_and_ground_state": ["The learned potential PET-OMat, first guess at the structure, which DFT may not use (18 atoms): 8 s on 4 vCPUs (AMD EPYC).", "r²SCAN single point, 2 runs (18 atoms): 22 s (36 k-points) and 38 s (3×3×3 k-mesh, spin-polarised) on 4 vCPUs (AMD EPYC).", "r²SCAN single point, 2 runs (18 atoms): 14 s (192 k-points) and 20 s (5×5×5 k-mesh) on 16 vCPUs (AMD EPYC).", "r²SCAN relaxation (18 atoms, 4×4×4 k-mesh, 5 steps): 24 s on 16 vCPUs (AMD EPYC).", "r²SCAN single point with band energies, 2 runs (18 atoms, 80 k-points): 19 s (bands at 20 k-points) and 39 s (bands at 130 k-points) on 16 vCPUs (AMD EPYC).", "r²SCAN+SOC single point with band energies (18 atoms, 36 k-points, bands at 10 k-points): 32 s on 16 vCPUs (AMD EPYC).", "Together these used 44 vCPU-minutes."]}}